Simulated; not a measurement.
{"formula": "RhSi", "space_group": "P2_13", "property": "surface energy and work function", "of": {"face": "(1 1 0)", "termination": "Si, with RhSi at 0.61 Å beneath it as cut"}, "method": {"name": "r²SCAN on a slab", "program": "dft", "known_error": "In our r²SCAN tests, work functions were 0.2 eV too low on average and up to 0.7 (37 faces of 16 crystals), and five elements' mean surface energies within 21% of measurement; compounds' are untested."}, "notes": ["The surface stress is rough: in our test on one face of a metal, it went from 0.8 to 1.9 N/m with the mesh and the thickness.", "The cut breaks 32.3 Rh–Si (2.48 to 2.53 Å) and 12.9 Rh–Rh (2.89 Å) bonds per nm², for the two new faces together.", "The slab is bare and stoichiometric. A learned potential (PET-OMat) chose its cut and starting positions, from which r²SCAN relaxed it. A reconstruction may have been missed, and no other thickness was tried.", "The remaining notes are on the crystal's structure and ground state.", "A real form can lie above another if it is made at high pressure or temperature. DFT can also misrank two forms, as r²SCAN puts rutile above anatase, and hcp Co above bcc."], "caution": "The crystal's structure or ground state is in some doubt; see the notes after the results.", "structure": {"cell": {"a": 4.682}, "sites": [["Rh", "4a", 0.0974, 0.0974, 0.0974], ["Si", "4a", 0.408, 0.408, 0.408]], "relaxed_in": "r²SCAN", "starting_structure": "a calculated one from the Materials Project", "slab": {"atoms": 32, "thickness_A": 13.2, "surface_cell": {"a": 4.68, "b": 6.62, "gamma": 90.0}}}, "values": {"surface_energy_J_per_m2": 1.63, "work_function_eV": 5.07, "tensile_surface_stress_averaged_over_directions_N_per_m": 2.2, "outer_atoms_move_out_from_slab_middle_A": {"Si": -0.13}}, "ground_state": {"method": "r²SCAN", "program": "dft", "energy_above_hull_meV_per_atom": 39, "magnetic_order": "none"}, "notes_on_the_results": {"notes": ["The remaining notes are on the crystal's structure and ground state.", "The crystal lies 39 meV per atom above another structure of this formula, one from the Materials Project in space group Pnma."]}, "run_times": {"this_property": ["The learned potential PET-OMat, first guess at the structure, which DFT may not use (8 atoms): 8 s on 4 vCPUs (Intel Xeon).", "The learned potential PET-OMat, screening and relaxations of candidate slabs, 3 runs (at most 112 atoms): from 45 s (1 face) to 2.2 min (8 faces) on 16 vCPUs (AMD EPYC), summing to 3.9 min.", "r²SCAN relaxation in a fixed cell, 2 runs (cell with vacuum, 5 steps): 1.9 min (32 atoms, 48 k-points) and 2.4 min (24 atoms, 64 k-points) on 4 vCPUs (Intel Xeon).", "r²SCAN relaxation in a fixed cell (40 atoms, 32 k-points, cell with vacuum, 6 steps): 6 s on one H100 GPU.", "r²SCAN single point, 6 runs: from 26 s (8 atoms, 2,016 k-points) to 4.3 min (32 atoms, 108 k-points, cell with vacuum) on 4 vCPUs, summing to 11 min.", "Together these used 2.1 vCPU-hours and 6 s of an H100.", "These runs were for 3 cuts of its faces together."]}}